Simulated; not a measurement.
{"formula": "MgSc2Hf3N6", "space_group": "C2/m", "property": "plasma frequency and Fermi velocity", "method": {"name": "r²SCAN", "program": "The DFT code and BoltzTraP2 26.3.1", "known_error": "In our tests on 28 metals, its plasma frequencies missed the measured ones by 13% in the median and were mostly too high, most of all in the magnets Fe and FeSn, at 1.7 and 2.6 times the measured."}, "notes": ["BoltzTraP2 interpolated the bands from 1171 irreducible k-points. The sums over the Fermi surface are at 300 K, without spin–orbit coupling. The plasma frequency is Drude's, unscreened. All electrons are taken to have one mean free path λ, which isn't calculated. Correlations that make electrons heavier are left out."], "structure": {"cell": {"a": 13.857, "b": 3.18, "c": 6.359, "beta": 103.22}, "sites": [["Mg", "2a", 0, 0, 0], ["Sc", "4i", 0.3341, 0, 0.6682], ["Hf", "2c", 0, 0, 0.5], ["Hf", "4i", 0.3349, 0, 0.1659], ["N", "4i", 0.1652, 0, 0.5862], ["N", "4i", 0.168, 0, 0.08], ["N", "4i", 0.4985, 0, 0.2543]], "relaxed_in": "r²SCAN", "starting_structure": "a calculated one from the Alexandria database"}, "values": {"plasma_frequency_eV": 5.32, "rms_fermi_velocity_1e5_m_per_s": 8.23, "resistivity_times_mean_free_path_1e-16_ohm_m2": 14.7, "lowest_plasma_frequency_eV": 5.14, "highest_plasma_frequency_eV": 5.59, "resistivity_times_mean_free_path_along_best_axis_1e-16_ohm_m2": 13.4, "resistivity_times_mean_free_path_along_worst_axis_1e-16_ohm_m2": 15.7}, "ground_state": {"method": "r²SCAN", "program": "dft", "energy_above_hull_meV_per_atom": 12, "magnetic_order": "none"}, "notes_on_the_results": {"notes": ["The plasma frequency is 5.59 eV along b, 5.22 at 10° from [10−1] and 5.14 at 31° from [101], with a root mean square of 5.32. On their own k-mesh, these sums have 0.18 states per eV and atom at the Fermi level.", "The resistivity times λ is 13.4 × 10⁻¹⁶ Ω m² along b, 15.2 at 22° from [10−1] and 15.7 at 19° from [101], with a harmonic mean of 14.7."]}, "run_times": {"this_property": ["r²SCAN single point with band energies, 5 runs (12 atoms, 288 k-points): from 9 s (bands at 180 k-points) to 25 s (bands at 1,171 k-points) on 16 vCPUs (AMD EPYC), summing to 91 s.", "BoltzTraP2, band interpolation and Boltzmann transport, 3 runs (12 atoms, 3 bands): from 7 s (180 irreducible k-points) to 10 s (1,171 irreducible k-points) on 4 vCPUs (Intel Xeon), summing to 24 s.", "Together these used 26 vCPU-minutes."]}}